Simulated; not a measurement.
{"formula": "Ca4PNSe", "space_group": "Cmcm", "property": "electric field gradients and quadrupole couplings", "method": {"name": "r²SCAN", "program": "dft", "known_error": "In our tests on 74 crystals, 83 quadrupole couplings of various elements lay typically 10% from the measured ones, and within 25% four times in five, though small ones can be far off."}, "notes": ["The gradients are for atoms at rest. Vzz is the tensor's principal value of largest size. A coupling is the size of eQVzz/h, for the isotope's tabulated quadrupole moment Q (Stone, IAEA, INDC(NDS)-0833, 2021). A site's number counts its element's sites in the structure's order.", "The remaining notes are on the crystal's structure and ground state.", "The gap in r²SCAN is typically 20 to 30% too narrow, by our tests."], "values": {"sites": {"Ca1": {"Vzz_1e21_V_per_m2": -6.13, "asymmetry": 0.42, "isotope": "43Ca", "quadrupole_coupling_size_MHz": 6.05, "highest_NQR_line_MHz": 1.27}, "Ca2": {"Vzz_1e21_V_per_m2": -5.96, "asymmetry": 0.46, "isotope": "43Ca", "quadrupole_coupling_size_MHz": 5.88, "highest_NQR_line_MHz": 1.23}, "Ca3": {"Vzz_1e21_V_per_m2": -11.5, "asymmetry": 0.3, "isotope": "43Ca", "quadrupole_coupling_size_MHz": 11.4, "highest_NQR_line_MHz": 2.42}, "P": {"Vzz_1e21_V_per_m2": -2.85, "asymmetry": 0.13}, "N": {"Vzz_1e21_V_per_m2": 2.14, "asymmetry": 0.05, "Vzz_axis": "along b (towards a neighbouring Ca)", "isotope": "14N", "quadrupole_coupling_size_MHz": 1.06, "highest_NQR_line_MHz": 0.807}, "Se": {"Vzz_1e21_V_per_m2": -5.16, "asymmetry": 0.23}}}, "structure": {"cell": {"a": 6.533, "b": 14.912, "c": 6.539}, "sites": [["Ca", "4c", 0, 0.0811, 0.25], ["Ca", "4c", 0, 0.4107, 0.25], ["Ca", "8d", 0.25, 0.25, 0], ["P", "4c", 0, 0.8876, 0.25], ["N", "4c", 0, 0.2516, 0.25], ["Se", "4c", 0, 0.6082, 0.25]], "relaxed_in": "r²SCAN", "starting_structure": "a calculated one from the Alexandria database"}, "ground_state": {"method": "r²SCAN", "program": "dft", "energy_above_hull_meV_per_atom": 35, "magnetic_order": "none"}, "notes_on_the_results": {"notes": ["By Löwdin's projections, N's p orbital along the axis of Vzz holds 1.42 electrons, and the two across it 1.48 each on average. These counts move charge from anions to cations, so they compare only between sites with like neighbours, and to about 0.03 electron. In our tests an imbalance of under 0.2 electron followed the gradient poorly."]}, "run_times": {"this_property": ["r²SCAN single point with electric field gradients (14 atoms, 144 k-points): 21 s on 4 vCPUs (AMD EPYC).", "r²SCAN single point (14 atoms, 144 k-points): 29 s on 4 vCPUs (AMD EPYC).", "Together these used 3.3 vCPU-minutes."]}}